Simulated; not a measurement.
{"formula": "SrCoN3", "space_group": "C2/m", "property": "Bader charges", "method": {"name": "r²SCAN, with Bader's analysis of the density", "program": "our DFT code", "known_error": "In our tests on over 100 crystals, our DFT code's and VASP's mean charges of an element differed by 0.01 e in the median, and by about 0.3 e at most, in perchlorates, where our DFT code's match a calculation with all the electrons."}, "notes": ["Sites are numbered by element in the order of the structure's list, and are given only where an element's atoms differ by 0.05 e or more.", "A Bader charge is not an oxidation state: in a salt it's usually smaller, and in an alloy it also counts how the atoms share the space.", "Our own script averages the atoms' charges, and gives any maximum of the density on a bond between two like atoms of a non-metal or metalloid to those atoms.", "The remaining notes are on the crystal's structure and ground state.", "r²SCAN can choose the wrong magnetic order, or give one to a crystal that really has none."], "caution": "The crystal's structure or ground state is in some doubt; see the notes after the results.", "values": {"mean_charges_e": {"Sr": 1.56, "Co": 0.74, "N": -0.77}, "charges_of_unlike_sites_e": {"N1": -0.38, "N2": -1.43, "N3": -0.49}, "mean_basin_volumes_Å3": {"Sr": 19.0, "Co": 15.6, "N": 16.0}}, "structure": {"cell": {"a": 11.33, "b": 4.002, "c": 7.525, "beta": 103.29}, "sites": [["Sr", "4i", 0.1776, 0, 0.2886], ["Co", "4i", 0.4613, 0, 0.3533], ["N", "4i", 0.3534, 0, 0.971], ["N", "4i", 0.3786, 0, 0.5331], ["N", "4i", 0.3968, 0, 0.127]], "relaxed_in": "r²SCAN", "starting_structure": "a calculated one from the Alexandria database"}, "ground_state": {"method": "r²SCAN", "program": "our DFT code", "energy_above_hull_meV_per_atom": 0, "magnetic_order": "antiferromagnetic"}, "notes_on_the_results": {"notes": ["The remaining notes are on the crystal's structure and ground state.", "Without a U, the gap in r²SCAN of a compound with moments on an open d shell can be several times too narrow."]}, "run_times": {"this_property": ["Our DFT code, r²SCAN single point with Bader charges (20 atoms, 140 k-points, spin-polarised): 36 s on 16 vCPUs (AMD EPYC)."]}}